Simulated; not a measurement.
{"material": "P6/mmm VB₂(10-12) on P2₁/m TaSe₃(001)", "family": "joints between two conductors", "design": {"substrate": "TaSe3", "film": "VB2", "fit": 1}, "method": "One abrupt interface between two stoichiometric slabs in vacuum, at 0 K, with the film strained to the substrate. Indices are on the axes of each space group's standard setting. Each crystal was relaxed beforehand in r²SCAN+rVV10 in VASP. The learned potential PET-MAD ranked its faces and endings, and with D3 chose the arrangement, and but for magnetic metals and some other magnets set the film's thinning and inner displacements and each slab's far face, which DFT holds as they are. r²SCAN+rVV10 in our DFT code (PAW, 480 eV, dipole correction) relaxed up to 6 Å on each side of the interface, and the same atoms of each slab alone, for up to three pairs of endings. The values are those of the pair with the highest work of separation less the cost of its two cuts, which is the potential's less what the bare slabs gain in DFT.", "check_against_measurements": {"summary": "The works were compared with published values for 30 pairs. The 6 pairs of solid elements, whose values rest on estimated surface energies, were 0.27 J/m² off (root mean square), but the 24 of a metal on a carbide, nitride or boride, mostly measured as liquid drops and then raised by 28% (the median by which the solid metals' calculated surface energies exceed their liquids' measured surface tensions), were 1.3 J/m² too high on average, and their differences hardly beat predicting none (1.15 against 1.26 J/m²). The work functions of 41 faces, nearly all of elements, were 0.31 eV off, and 0.11 eV too low on average. Works between other compounds, and the distance, are unchecked. About a fifth of the library was added after this comparison: most of its magnets, ordered alloys and semimetals, every crystal of over 24 atoms, and those with Pr, Nd or a noble gas.", "properties": {"work of separation": {"bar": "missed, with an error in a change of 1.18 J/m², against a bar of 0.45 and 1.44 for predicting no change", "least_change_taken_as_resolved": "1.45 J/m²"}, "contact potential": {"bar": "missed, with an error in a change of 0.41 eV, against a bar of 0.30 and 0.82 for predicting no change", "least_change_taken_as_resolved": "0.45 eV"}}}, "warnings": ["Nothing tests how far the two crystals would react in time, or whether this interface could be grown. Other faces, endings or oxygen contents can give very different values."], "caution": "Some of these results are doubtful; see the notes after them.", "substrate": {"formula": "TaSe3", "space_group": "P2_1/m", "lattice_lengths_A": [9.876, 3.516, 10.539], "face": "(001)", "cells_in_the_ending": 1, "outer_planes_before_relaxing": "Se, Se₂ at 0.6 Å, Ta at 1.1 Å, Ta at 2.5 Å", "on_the_relaxed_bare_face": "each element's outermost atom lies at a depth of 0.0 Å for Se and 1.4 Å for Ta", "bare_work_function_eV": 5.6}, "film": {"formula": "VB2", "space_group": "P6/mmm", "lattice_lengths_A": [2.986, 2.986, 3.008], "face": "(10-12)", "cells_in_the_ending": 1, "outer_planes_before_relaxing": "V, B at 0.4 Å, B at 0.9 Å, V at 1.3 Å", "on_the_relaxed_bare_face": "each element's outermost atom lies at a depth of 0.0 Å for V and 0.3 Å for B", "note": "The lattice lengths are the unstrained crystal's, and the bare levels the strained film's.", "bare_work_function_eV": 3.87}, "fit": "6 cells of VB₂(10-12) on 3 of TaSe₃(001), with [02-2-1] along [1-10], in 104.2 Å² and 240 atoms; the film is strained by +1.4% and −4.1% in the plane and +0.7% along its normal", "values": {"work_of_separation_J_per_m2": 1.84, "shortest_distance_across_A": 2.1, "contact_potential_eV": -1.73}, "standard_errors": {}, "definitions": {"work_of_separation_J_per_m2": "The energy to part the interface into two relaxed slabs, with the film still strained.", "shortest_distance_across_A": "The shortest distance between an atom of the substrate and one of the film.", "contact_potential_eV": "The film's work function less the substrate's, on the bare faces that join."}, "search": ["the learned potential PET-MAD, with D3's dispersion, relaxed 32 placings of 2 pairs of endings, and has a work of separation of 2.09 J/m² for this one", "TaSe₃ ends, before relaxing and in one cell of its face, in Se, Se₂ at 0.6 Å, Ta at 1.1 Å, Ta at 2.5 Å", "VB₂ ends, before relaxing and in one cell of its face, in V, B at 0.4 Å, B at 0.9 Å, V at 1.3 Å"], "other_endings": ["in the same DFT with VB₂ ending in B, B at 0.4 Å, V at 0.9 Å, B at 1.3 Å, which ranks 1.01 J/m² behind: contact potential −0.41 eV and work of separation 0.82 J/m², with a bare work function of 5.19 eV for VB₂ and B–Se nearest across (its joined cell's furthest atom, of Se, moved 0.65 Å)"], "bonding": "shortest distance across 2.10 Å (B–Se, the film's atom first); contacts within 1.17 times their covalent radii and 0.7 Å of both atoms' shortest: B–Se 1.0 per nm² at 2.10 Å, V–Se 16.3 per nm² at 2.40–3.02 Å, V–Ta 1.0 per nm² at 2.94 Å", "structure": {"cell_A": [[3.516, 9.876, 0.0], [-10.548, 0.0, 0.0], [0.0, 0.0, 43.2]], "symbols": "Se Se Se Ta Ta Se Se Se Se Se Se Ta Ta Se Se Se Se Se Se Ta Ta Se Se Se Se Se Se Ta Ta Se Se Se Se Se Se Ta Ta Se Se Se Se Se Se Ta Ta Se Se Se Se Se Se Ta Ta Se Se Se Se Se Se Ta Ta Se Se Se Se Se Se Ta Ta Se Se Se Se Se Se Ta Ta Se Se Se Se Se Se Ta Ta Se Se Se Se Se Se Ta Ta Se Se Se B B V B B V B B V B B V B B V B B V B B V B B V B B V B B V B B V B B V B B V B B V B B V B B V B B V B B V B B V B B V B B V B B V B B V B B V B B V B B V B B V B B V B B V B B V B B V B B V B B V B B V B B V B B V B B V B B V B B V B B V B B V B B V B B V B B V B B V B B V B B V B B V", "substrate_atoms": 96, "positions_from_the_learned_potential_A": [[-4.4, 9.42, 6.53], [-4.4, 6.3, 7.22], [-6.16, 3.51, 7.47], [-6.16, 8.17, 7.93], [-4.4, 4.4, 9.21], [-4.4, 9.16, 9.61], [-6.15, 2.49, 9.76], [-6.15, 6.25, 9.92], [-4.39, 4.48, 11.96], [-4.39, 8.24, 12.06], [-6.15, 1.61, 12.33], [-6.15, 6.35, 12.66], [-4.39, 2.58, 14.04], [-4.39, 7.17, 14.4], [-6.15, 4.47, 14.65], [-6.15, 0.93, 15.13], [-4.39, 2.91, 16.85], [-4.39, 9.25, 17.32], [-6.15, 6.55, 17.57], [-6.15, 1.26, 17.93], [-4.39, 7.37, 19.32], [-4.39, 2.24, 19.64], [-6.15, 5.48, 19.92], [-6.15, 9.24, 20.02], [-4.41, 7.51, 22.09], [-4.45, 1.44, 22.04], [-6.17, 4.62, 22.36], [-6.29, 9.34, 22.71], [-4.45, 5.52, 24.02], [-4.49, 0.31, 24.61], [-6.2, 7.45, 24.73], [-6.44, 4.19, 25.2], [-0.88, 9.42, 6.53], [-0.88, 6.3, 7.22], [-2.64, 3.51, 7.47], [-2.64, 8.17, 7.93], [-0.88, 4.4, 9.21], [-0.88, 9.16, 9.61], [-2.63, 2.49, 9.76], [-2.64, 6.25, 9.92], [-0.88, 4.48, 11.96], [-0.88, 8.24, 12.06], [-2.64, 1.61, 12.33], [-2.64, 6.35, 12.66], [-0.88, 2.58, 14.04], [-0.88, 7.17, 14.4], [-2.64, 4.47, 14.65], [-2.64, 0.93, 15.13], [-0.88, 2.91, 16.85], [-0.88, 9.25, 17.32], [-2.64, 6.55, 17.57], [-2.64, 1.26, 17.93], [-0.88, 7.37, 19.32], [-0.88, 2.24, 19.64], [-2.64, 5.48, 19.92], [-2.64, 9.24, 20.02], [-0.76, 7.44, 22.08], [-0.9, 1.39, 22.04], [-2.6, 4.55, 22.6], [-2.48, 9.25, 22.71], [-0.62, 5.54, 24.08], [-1.05, 0.1, 24.47], [-2.61, 7.39, 24.7], [-3.55, 3.54, 25.74], [2.63, 9.42, 6.53], [-7.92, 6.3, 7.22], [0.88, 3.51, 7.47], [0.88, 8.17, 7.93], [-7.91, 4.4, 9.21], [2.64, 9.16, 9.61], [0.88, 2.49, 9.76], [0.88, 6.25, 9.92], [-7.91, 4.48, 11.96], [2.64, 8.24, 12.06], [-9.67, 1.61, 12.33], [0.88, 6.35, 12.66], [-7.91, 2.58, 14.04], [-7.91, 7.17, 14.4], [0.88, 4.47, 14.65], [-9.67, 0.93, 15.13], [-7.91, 2.91, 16.85], [2.64, 9.25, 17.32], [0.88, 6.55, 17.57], [-9.67, 1.26, 17.93], [-7.91, 7.37, 19.32], [-7.91, 2.24, 19.64], [0.88, 5.48, 19.92], [0.88, 9.24, 20.02], [2.53, 7.51, 22.04], [-7.9, 1.07, 22.56], [0.95, 4.49, 22.38], [0.77, 9.48, 22.64], [-8.04, 5.69, 23.97], [-8.26, 0.24, 25.78], [0.89, 6.86, 25.62], [-0.17, 3.26, 24.98], [-2.99, 4.91, 36.67], [-3.67, 3.39, 36.44], [-4.91, 5.15, 35.84], [-6.28, 7.08, 35.69], [-7.02, 5.64, 35.19], [-2.48, 4.2, 34.61], [-3.83, 6.1, 34.2], [-4.54, 4.63, 33.76], [-5.87, 6.49, 33.34], [-3.67, 3.4, 32.91], [-4.4, 1.95, 32.47], [-3.38, 5.47, 32.04], [-4.71, 7.33, 31.61], [-5.44, 5.88, 31.18], [-3.25, 2.8, 30.74], [-4.57, 4.67, 30.32], [-5.3, 3.22, 29.86], [-4.3, 6.72, 29.47], [-2.08, 3.65, 28.99], [-6.34, 7.14, 28.48], [-4.13, 4.06, 28.14], [-5.43, 5.85, 27.66], [-6.18, 4.4, 27.26], [-7.44, 6.17, 26.83], [-0.64, 6.56, 36.67], [-1.32, 5.04, 36.44], [-2.57, 6.8, 35.84], [-3.94, 8.72, 35.69], [-4.68, 7.29, 35.19], [-0.13, 5.85, 34.61], [-1.48, 7.74, 34.2], [-2.2, 6.27, 33.76], [-3.53, 8.14, 33.34], [-1.32, 5.05, 32.91], [-2.05, 3.6, 32.47], [-1.04, 7.11, 32.04], [-2.36, 8.98, 31.62], [-3.1, 7.53, 31.18], [-0.9, 4.45, 30.74], [-2.23, 6.32, 30.31], [-2.96, 4.86, 29.87], [-1.94, 8.38, 29.49], [0.26, 5.31, 28.96], [-3.97, 8.75, 28.57], [-1.82, 5.74, 28.23], [-3.07, 7.49, 27.69], [-3.83, 6.08, 27.33], [-5.06, 7.88, 26.91], [-5.33, 3.27, 36.67], [-6.01, 1.75, 36.44], [-7.25, 3.5, 35.84], [1.92, 5.43, 35.69], [1.18, 4.0, 35.19], [-4.82, 2.55, 34.61], [-6.17, 4.45, 34.2], [-6.89, 2.98, 33.76], [-8.21, 4.85, 33.34], [-6.01, 1.75, 32.91], [-6.74, 0.31, 32.47], [-5.73, 3.82, 32.04], [-7.05, 5.69, 31.61], [-7.78, 4.24, 31.18], [-5.59, 1.16, 30.74], [-6.92, 3.02, 30.31], [-7.65, 1.57, 29.87], [-6.63, 5.09, 29.48], [-4.44, 2.0, 28.96], [1.89, 5.48, 28.55], [-6.53, 2.43, 28.24], [-7.79, 4.21, 27.71], [-8.51, 2.8, 27.36], [0.76, 4.6, 26.87], [1.7, 8.2, 36.67], [1.02, 6.69, 36.44], [-0.22, 8.44, 35.84], [-5.11, 0.49, 35.69], [-2.33, 8.94, 35.19], [2.21, 7.49, 34.61], [0.86, 9.39, 34.2], [0.15, 7.92, 33.76], [-1.18, 9.79, 33.34], [1.02, 6.69, 32.91], [0.29, 5.25, 32.47], [1.31, 8.76, 32.04], [-3.54, 0.75, 31.62], [-0.75, 9.18, 31.18], [1.45, 6.1, 30.73], [0.12, 7.96, 30.31], [-0.61, 6.52, 29.86], [-3.12, 0.15, 29.48], [-7.95, 6.95, 28.94], [-5.16, 0.55, 28.51], [0.54, 7.37, 28.13], [-0.73, 9.14, 27.61], [-1.48, 7.7, 27.37], [-2.74, 9.45, 26.91], [-6.5, 9.85, 36.67], [-7.18, 8.33, 36.44], [-1.39, 0.21, 35.84], [-2.77, 2.14, 35.69], [-3.51, 0.71, 35.19], [-5.99, 9.14, 34.61], [-0.31, 1.16, 34.2], [2.49, 9.56, 33.76], [-2.35, 1.56, 33.34], [-7.18, 8.34, 32.91], [-7.91, 6.89, 32.47], [0.13, 0.53, 32.04], [-1.19, 2.39, 31.62], [-1.92, 0.94, 31.18], [-6.76, 7.74, 30.73], [2.46, 9.61, 30.3], [1.73, 8.16, 29.85], [-0.77, 1.8, 29.5], [-5.61, 8.58, 28.95], [-2.8, 2.18, 28.58], [2.85, 9.05, 28.21], [-1.91, 0.94, 27.59], [0.87, 9.39, 27.34], [-3.93, 1.32, 26.91], [-7.68, 1.62, 36.67], [-8.36, 0.1, 36.44], [-9.6, 1.86, 35.84], [-0.42, 3.79, 35.69], [-1.16, 2.35, 35.19], [-7.17, 0.91, 34.61], [-8.52, 2.8, 34.2], [-9.23, 1.33, 33.76], [-0.01, 3.2, 33.34], [-8.35, 0.11, 32.91], [-5.57, 8.54, 32.47], [-8.07, 2.18, 32.04], [1.15, 4.04, 31.62], [0.42, 2.59, 31.19], [-4.42, 9.39, 30.73], [-9.26, 1.38, 30.32], [-6.47, 9.81, 29.86], [-8.97, 3.45, 29.49], [-6.77, 0.35, 28.96], [-0.46, 3.85, 28.55], [-8.84, 0.78, 28.14], [0.44, 2.58, 27.69], [-0.31, 1.16, 27.36], [-1.57, 2.98, 26.97]], "relaxed_positions_A": [[-4.4, 9.42, 6.53], [-4.4, 6.3, 7.22], [-6.16, 3.51, 7.47], [-6.16, 8.17, 7.93], [-4.4, 4.4, 9.21], [-4.4, 9.16, 9.61], [-6.15, 2.49, 9.76], [-6.15, 6.25, 9.92], [-4.39, 4.48, 11.96], [-4.39, 8.24, 12.06], [-6.15, 1.61, 12.33], [-6.15, 6.35, 12.66], [-4.39, 2.58, 14.04], [-4.39, 7.17, 14.4], [-6.15, 4.47, 14.65], [-6.15, 0.93, 15.13], [-4.39, 2.91, 16.85], [-4.39, 9.25, 17.32], [-6.15, 6.55, 17.57], [-6.15, 1.26, 17.93], [-4.39, 7.37, 19.32], [-4.39, 2.24, 19.64], [-6.15, 5.48, 19.92], [-6.15, 9.24, 20.02], [-4.42, 7.49, 22.09], [-4.46, 1.42, 22.05], [-6.17, 4.62, 22.38], [-6.25, 9.35, 22.73], [-4.44, 5.51, 24.07], [-4.49, 0.26, 24.63], [-6.19, 7.44, 24.72], [-6.46, 4.14, 25.22], [-0.88, 9.42, 6.53], [-0.88, 6.3, 7.22], [-2.64, 3.51, 7.47], [-2.64, 8.17, 7.93], [-0.88, 4.4, 9.21], [-0.88, 9.16, 9.61], [-2.63, 2.49, 9.76], [-2.64, 6.25, 9.92], [-0.88, 4.48, 11.96], [-0.88, 8.24, 12.06], [-2.64, 1.61, 12.33], [-2.64, 6.35, 12.66], [-0.88, 2.58, 14.04], [-0.88, 7.17, 14.4], [-2.64, 4.47, 14.65], [-2.64, 0.93, 15.13], [-0.88, 2.91, 16.85], [-0.88, 9.25, 17.32], [-2.64, 6.55, 17.57], [-2.64, 1.26, 17.93], [-0.88, 7.37, 19.32], [-0.88, 2.24, 19.64], [-2.64, 5.48, 19.92], [-2.64, 9.24, 20.02], [-0.79, 7.48, 22.12], [-0.87, 1.42, 22.04], [-2.64, 4.52, 22.6], [-2.59, 9.28, 22.73], [-0.78, 5.54, 24.11], [-1.04, 0.07, 24.5], [-2.67, 7.41, 24.72], [-3.55, 3.54, 25.75], [2.63, 9.42, 6.53], [-7.92, 6.3, 7.22], [0.88, 3.51, 7.47], [0.88, 8.17, 7.93], [-7.91, 4.4, 9.21], [2.64, 9.16, 9.61], [0.88, 2.49, 9.76], [0.88, 6.25, 9.92], [-7.91, 4.48, 11.96], [2.64, 8.24, 12.06], [-9.67, 1.61, 12.33], [0.88, 6.35, 12.66], [-7.91, 2.58, 14.04], [-7.91, 7.17, 14.4], [0.88, 4.47, 14.65], [-9.67, 0.93, 15.13], [-7.91, 2.91, 16.85], [2.64, 9.25, 17.32], [0.88, 6.55, 17.57], [-9.67, 1.26, 17.93], [-7.91, 7.37, 19.32], [-7.91, 2.24, 19.64], [0.88, 5.48, 19.92], [0.88, 9.24, 20.02], [2.54, 7.53, 22.06], [-7.91, 1.15, 22.55], [0.9, 4.57, 22.43], [0.83, 9.5, 22.67], [-8.0, 5.66, 23.99], [-8.28, 0.25, 25.79], [0.83, 6.83, 25.6], [-0.12, 3.27, 24.98], [-2.98, 4.93, 36.73], [-3.66, 3.41, 36.5], [-4.91, 5.16, 35.9], [-6.28, 7.09, 35.75], [-7.02, 5.66, 35.25], [-2.47, 4.21, 34.66], [-3.82, 6.11, 34.25], [-4.54, 4.64, 33.82], [-5.86, 6.51, 33.4], [-3.66, 3.42, 32.97], [-4.39, 1.97, 32.53], [-3.38, 5.48, 32.1], [-4.71, 7.34, 31.66], [-5.44, 5.9, 31.22], [-3.25, 2.82, 30.78], [-4.57, 4.67, 30.36], [-5.29, 3.23, 29.89], [-4.3, 6.74, 29.5], [-2.08, 3.66, 29.02], [-6.34, 7.15, 28.51], [-4.12, 4.07, 28.17], [-5.43, 5.86, 27.67], [-6.18, 4.42, 27.28], [-7.45, 6.17, 26.84], [-0.64, 6.57, 36.73], [-1.32, 5.05, 36.5], [-2.56, 6.81, 35.9], [-3.93, 8.74, 35.75], [-4.67, 7.3, 35.25], [-0.13, 5.86, 34.66], [-1.48, 7.76, 34.25], [-2.19, 6.29, 33.82], [-3.52, 8.16, 33.4], [-1.32, 5.06, 32.97], [-2.05, 3.61, 32.53], [-1.03, 7.13, 32.1], [-2.36, 8.99, 31.66], [-3.09, 7.54, 31.23], [-0.89, 4.47, 30.78], [-2.22, 6.32, 30.35], [-2.96, 4.88, 29.9], [-1.93, 8.4, 29.52], [0.26, 5.32, 29.0], [-3.97, 8.77, 28.6], [-1.82, 5.76, 28.26], [-3.08, 7.5, 27.7], [-3.84, 6.09, 27.34], [-5.06, 7.89, 26.93], [-5.33, 3.28, 36.73], [-6.01, 1.76, 36.5], [-7.25, 3.52, 35.9], [1.93, 5.45, 35.75], [1.19, 4.01, 35.25], [-4.82, 2.57, 34.66], [-6.17, 4.46, 34.25], [-6.88, 2.99, 33.82], [-8.21, 4.86, 33.4], [-6.01, 1.77, 32.97], [-6.74, 0.32, 32.53], [-5.72, 3.84, 32.1], [-7.05, 5.7, 31.65], [-7.77, 4.25, 31.23], [-5.58, 1.17, 30.77], [-6.91, 3.03, 30.35], [-7.64, 1.58, 29.9], [-6.63, 5.11, 29.51], [-4.43, 2.01, 28.99], [1.89, 5.51, 28.57], [-6.52, 2.46, 28.27], [-7.79, 4.23, 27.72], [-8.51, 2.81, 27.39], [0.74, 4.63, 26.9], [1.71, 8.22, 36.73], [1.03, 6.7, 36.5], [-0.22, 8.46, 35.9], [-5.11, 0.51, 35.75], [-2.33, 8.95, 35.25], [2.21, 7.51, 34.66], [0.87, 9.4, 34.25], [0.15, 7.93, 33.82], [-1.18, 9.8, 33.4], [1.03, 6.71, 32.97], [0.3, 5.26, 32.53], [1.31, 8.77, 32.1], [-3.53, 0.76, 31.66], [-0.74, 9.19, 31.22], [1.45, 6.12, 30.77], [0.13, 7.98, 30.36], [-0.6, 6.53, 29.9], [-3.11, 0.17, 29.51], [-7.95, 6.97, 28.97], [-5.16, 0.56, 28.54], [0.54, 7.4, 28.17], [-0.72, 9.16, 27.64], [-1.48, 7.73, 27.4], [-2.74, 9.48, 26.93], [-6.5, 9.86, 36.73], [-7.18, 8.35, 36.5], [-1.39, 0.23, 35.9], [-2.76, 2.15, 35.75], [-3.5, 0.72, 35.25], [-5.99, 9.15, 34.66], [-0.31, 1.17, 34.25], [2.5, 9.58, 33.82], [-2.35, 1.57, 33.4], [-7.18, 8.35, 32.97], [-7.91, 6.91, 32.53], [0.14, 0.54, 32.1], [-1.19, 2.41, 31.66], [-1.91, 0.95, 31.23], [-6.76, 7.76, 30.77], [2.47, 9.62, 30.34], [1.74, 8.17, 29.89], [-0.76, 1.82, 29.53], [-5.6, 8.6, 28.98], [-2.79, 2.19, 28.6], [2.85, 9.08, 28.26], [-1.91, 0.97, 27.58], [0.87, 9.41, 27.37], [-3.94, 1.33, 26.93], [-7.67, 1.63, 36.73], [-8.35, 0.12, 36.5], [-9.59, 1.87, 35.9], [-0.42, 3.8, 35.75], [-1.16, 2.37, 35.25], [-7.16, 0.92, 34.66], [-8.51, 2.82, 34.25], [-9.22, 1.35, 33.82], [-0.0, 3.22, 33.4], [-8.35, 0.12, 32.97], [-5.56, 8.55, 32.53], [-8.07, 2.19, 32.1], [1.16, 4.06, 31.66], [0.43, 2.6, 31.23], [-4.42, 9.41, 30.77], [-9.25, 1.39, 30.37], [-6.46, 9.82, 29.9], [-8.97, 3.46, 29.53], [-6.77, 0.36, 29.0], [-0.45, 3.87, 28.58], [-8.83, 0.8, 28.16], [0.45, 2.59, 27.7], [-0.3, 1.18, 27.39], [-1.54, 3.02, 26.97]], "largest_force_eV_per_A": 0.048}, "notes_on_the_results": {"warnings": ["The joined cell has rearranged, moving an atom of Se in TaSe₃ by 1.3 Å, and another search could end elsewhere.", "The crystals have begun to react or mix, and the values include that. These atoms have lost at least half of their shortest bonds to their own crystal, and are bonded to the other: 1 Se of TaSe₃ (from Ta to V)."]}, "run_times": ["structure search with the learned potential PET-MAD and D3 (240 atoms): 630 s on 16 vCPUs (AMD EPYC).", "r²SCAN+rVV10 relaxation of a slab in our DFT code, 5 runs (96 to 240 atoms): 123 to 1,925 s each on 16 vCPUs (AMD EPYC, Intel Xeon).", "r²SCAN+rVV10 single point of a slab in our DFT code, 2 runs (240 atoms): 396 to 495 s each on 60 vCPUs (AMD EPYC).", "r²SCAN+rVV10 single point of a slab in our DFT code, 3 runs (96 to 144 atoms): 169 to 222 s each on 16 vCPUs (Intel Xeon)."]}